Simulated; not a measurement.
{"series": "Capture at the levels of N_O–Ti_In in bixbyite In₂O₃", "what_changes": "the charge", "about": "These values are gathered from the members' own records, and the series may have further members that aren't given here. A pair of members is compared in the methods that have both. The methods disagree on it if two put it in opposite orders, each by more than any stated margin, and it's otherwise too close to tell if one is within that margin. Signs are counted likewise. A percentage is null where the mean size is within the margin. Agreement between methods doesn't show that they're right.", "quantities": [{"quantity": "the level above the valence band, in eV", "methods_and_checks": ["DFT, in supercells of 120 to 224 sites, with the screened hybrid HSE06, r²SCAN with 1/ε∞ of exact exchange (DD-r²SCAN), the middle-range hybrid HISS and plain r²SCAN. Each has its own band edges and its own curves, along the line between the two charges' minima. A small v is a vacancy. HSE06's levels passed their lab check, missing 55 measured ones, mostly in Si, Ge and GaN, by 0.13 eV on average (10% of the gap), while HISS's and r²SCAN's failed it. HSE06's differences within a host missed by 0.14 eV, nearly their own mean size, its only three in oxides were about 0.4 eV too shallow, and no gate oxide or silicon nitride was checked."], "members": [{"member": "(+3/+2)", "note": "It lies on site 2 of In's 2 kinds (6 O at a mean 2.19 Å in the crystal).", "HSE06": 1.11, "DD-r²SCAN": 1.62, "HISS": 1.67, "r²SCAN": 0.31}, {"member": "(+1/0)", "note": "It lies on site 2 of In's 2 kinds (6 O at a mean 2.19 Å in the crystal). +1 is never the stable charge.", "HSE06": 1.58, "DD-r²SCAN": 2.16, "HISS": 2.17, "r²SCAN": 0.91}], "agreement": {"margin": 0.03, "all methods": {"on_each_member's_sign": {"disagree": 0}, "on_each_pair's_order": {"disagree": 0}}, "DD-r²SCAN against HSE06": {"on_each_member's_sign": {"disagree": 0}, "on_each_pair's_order": {"disagree": 0}, "mean_difference": 0.545, "mean_absolute_difference_as_percent_of_the_mean_size": 40.5, "mean_absolute_difference_in_changes_between_members_as_percent_of_their_mean_size": 14.9}, "HISS against HSE06": {"on_each_member's_sign": {"disagree": 0}, "on_each_pair's_order": {"disagree": 0}, "mean_difference": 0.575, "mean_absolute_difference_as_percent_of_the_mean_size": 42.8, "mean_absolute_difference_in_changes_between_members_as_percent_of_their_mean_size": 6.4}, "r²SCAN against HSE06": {"on_each_member's_sign": {"disagree": 0}, "on_each_pair's_order": {"disagree": 0}, "mean_difference": -0.735, "mean_absolute_difference_as_percent_of_the_mean_size": 54.6, "mean_absolute_difference_in_changes_between_members_as_percent_of_their_mean_size": 27.7}}}, {"quantity": "the mean of the two charges' relaxation energies, in eV", "methods_and_checks": ["DFT, in supercells of 120 to 224 sites, with the screened hybrid HSE06, r²SCAN with 1/ε∞ of exact exchange (DD-r²SCAN), the middle-range hybrid HISS and plain r²SCAN. Each has its own band edges and its own curves, along the line between the two charges' minima. A small v is a vacancy. These missed their lab check: 20 in HSE06, mostly in GaN, were too large by 0.17 eV on average (53% of their mean), as an offset and not a factor, though changes within a host were good to 28%."], "members": [{"member": "(+3/+2)", "note": "It lies on site 2 of In's 2 kinds (6 O at a mean 2.19 Å in the crystal). r²SCAN's rests on an extended curve.", "HSE06": 1.2, "DD-r²SCAN": 1.27, "HISS": 1.34, "r²SCAN": 1.03}, {"member": "(+1/0)", "note": "It lies on site 2 of In's 2 kinds (6 O at a mean 2.19 Å in the crystal). +1 is never the stable charge.", "HSE06": 1.06, "DD-r²SCAN": 1.15, "HISS": 1.26, "r²SCAN": 0.88}], "agreement": {"margin": 0.03, "all methods": {"on_each_member's_sign": {"disagree": 0}, "on_each_pair's_order": {"disagree": 0}}, "DD-r²SCAN against HSE06": {"on_each_member's_sign": {"disagree": 0}, "on_each_pair's_order": {"disagree": 0}, "mean_difference": 0.08, "mean_absolute_difference_as_percent_of_the_mean_size": 7.1, "mean_absolute_difference_in_changes_between_members_as_percent_of_their_mean_size": 14.3}, "HISS against HSE06": {"on_each_member's_sign": {"disagree": 0}, "on_each_pair's_order": {"disagree": 0}, "mean_difference": 0.17, "mean_absolute_difference_as_percent_of_the_mean_size": 15.0, "mean_absolute_difference_in_changes_between_members_as_percent_of_their_mean_size": 42.9}, "r²SCAN against HSE06": {"on_each_member's_sign": {"disagree": 0}, "on_each_pair's_order": {"disagree": 0}, "mean_difference": -0.175, "mean_absolute_difference_as_percent_of_the_mean_size": 15.5, "mean_absolute_difference_in_changes_between_members_as_percent_of_their_mean_size": 7.1}}}, {"quantity": "the classical barrier to capturing an electron, in eV, where the level is in the gap and the curves give one under 2.5", "methods_and_checks": ["DFT, in supercells of 120 to 224 sites, with the screened hybrid HSE06, r²SCAN with 1/ε∞ of exact exchange (DD-r²SCAN), the middle-range hybrid HISS and plain r²SCAN. Each has its own band edges and its own curves, along the line between the two charges' minima. A small v is a vacancy. These missed their lab check: half of 16 in HSE06 were 0.12 to 2.3 eV where the measured activation energy is under 0.09, so a high one doesn't show that the real capture is slow."], "members": [{"member": "(+3/+2)", "note": "It lies on site 2 of In's 2 kinds (6 O at a mean 2.19 Å in the crystal). r²SCAN's rests on an extended curve.", "HSE06": 0.02, "DD-r²SCAN": 0.08, "HISS": 0.06, "r²SCAN": 0.02}, {"member": "(+1/0)", "note": "It lies on site 2 of In's 2 kinds (6 O at a mean 2.19 Å in the crystal). +1 is never the stable charge.", "HSE06": 0.0, "DD-r²SCAN": 0.01, "HISS": 0.0, "r²SCAN": 0.01}], "agreement": {"margin": 0.03, "all methods": {"on_each_member's_sign": {"agree": 0, "disagree": 0}, "on_each_pair's_order": {"agree": 0, "disagree": 0}}, "DD-r²SCAN against HSE06": {"on_each_member's_sign": {"agree": 0, "disagree": 0}, "on_each_pair's_order": {"agree": 0, "disagree": 0}, "mean_difference": 0.035, "mean_absolute_difference_as_percent_of_the_mean_size": null, "mean_absolute_difference_in_changes_between_members_as_percent_of_their_mean_size": null}, "HISS against HSE06": {"on_each_member's_sign": {"agree": 0, "disagree": 0}, "on_each_pair's_order": {"agree": 0, "disagree": 0}, "mean_difference": 0.02, "mean_absolute_difference_as_percent_of_the_mean_size": null, "mean_absolute_difference_in_changes_between_members_as_percent_of_their_mean_size": null}, "r²SCAN against HSE06": {"on_each_member's_sign": {"agree": 0, "disagree": 0}, "on_each_pair's_order": {"agree": 0, "disagree": 0}, "mean_difference": 0.005, "mean_absolute_difference_as_percent_of_the_mean_size": null, "mean_absolute_difference_in_changes_between_members_as_percent_of_their_mean_size": null}}}, {"quantity": "the classical barrier to capturing a hole, in eV, where the level is in the gap and the curves give one under 2.5", "methods_and_checks": ["DFT, in supercells of 120 to 224 sites, with the screened hybrid HSE06, r²SCAN with 1/ε∞ of exact exchange (DD-r²SCAN), the middle-range hybrid HISS and plain r²SCAN. Each has its own band edges and its own curves, along the line between the two charges' minima. A small v is a vacancy. These missed their lab check: half of 16 in HSE06 were 0.12 to 2.3 eV where the measured activation energy is under 0.09, so a high one doesn't show that the real capture is slow."], "members": [{"member": "(+3/+2)", "note": "It lies on site 2 of In's 2 kinds (6 O at a mean 2.19 Å in the crystal).", "HSE06": 0.0, "DD-r²SCAN": 0.03, "HISS": 0.02}, {"member": "(+1/0)", "note": "It lies on site 2 of In's 2 kinds (6 O at a mean 2.19 Å in the crystal). +1 is never the stable charge. DD-r²SCAN's, HISS's and r²SCAN's rest on an extended curve.", "r²SCAN": 0.0}]}]}